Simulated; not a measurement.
{"formula": "Bi2Pd3O8", "space_group": "C2/m", "property": "relaxed structure and formation energy", "method": {"name": "r²SCAN", "program": "dft", "known_error": "On oxides and halides in our tests, it missed measured formation enthalpies by 0.07 eV per atom and volumes by 1% on average. Its competing phases and elements may have used any of our builds. Put on one zero, their energies agreed within 0.13 meV per atom in nine of ten, but about one magnetic run in fifty ended in another state."}, "notes": ["DFT took every step of the relaxation. No distortion of lower symmetry was looked for, except any that an order of spins or orbitals brings, so the crystal may be unstable against one.", "The values with spin–orbit coupling rest on a further run, with no atom moved and the spins started along c. All the others leave it out. In our tests on four compounds of Pb, formation energies lay 0.12 eV per atom below measured enthalpies on average without the coupling, and 0.03 below with it.", "The hull is built from a list of measured and predicted phases of these elements, in the same method. Most of those were relaxed by a learned potential and then loosely by DFT, which in a few left the potential's cell as it was.", "In our tests the cohesive energies of 22 transition metals missed by 0.4 eV per atom on average, and a compound carries its elements' errors in proportion.", "Without spin–orbit coupling, which lowers free atoms of Tl, Pb, Bi and Po, the cohesive energy is too high.", "A label such as Pd1 counts that element's sites, in the structure's order.", "Our list of phases has no other structure of this formula, so none was compared.", "Its gap is called direct or indirect in the zone of the magnetic cell, which is twice as large as the crystal's primitive cell and folds its bands.", "r²SCAN can choose the wrong magnetic order, or give one to a crystal that really has none."], "caution": "Some of these results are doubtful; see the notes after them.", "values": {"formation_energy_eV_per_atom": -0.746, "energy_above_hull_meV_per_atom": 110, "cohesive_energy_eV_per_atom": 3.79, "band_gap_eV": 0.3, "gap_is_direct": false, "least_direct_gap_eV": 0.57, "density_g_per_cm3": 8.01, "volume_Å3_per_atom": 13.8, "magnetic_order": "antiferromagnetic", "kind_of_order_is_decided_in_this_method": true, "net_moment_μB_per_formula_unit": 0.0, "formation_energy_with_spin_orbit_eV_per_atom": -0.676, "band_gap_with_spin_orbit_eV": 0.23, "dimensions_of_bonding": 3, "is_polar": false, "nearest_neighbours_Å": {"Pd–O": 1.99, "Bi–O": 2.26}, "neighbours": {"Bi": "6 O at 2.26 to 2.53 Å [distorted BiO₆ trigonal prism]", "Pd1": "6 O (2 at 2.19 and 4 at 2.26 Å) [PdO₆ octahedron, angles 77 to 103°]", "Pd2": "6 O (2 at 1.99, 2 at 2.02 and 2 at 2.03 Å) [PdO₆ octahedron, angles 81 to 99°]", "O1": "3 Pd (2 at 2.03 and 1 at 2.19 Å) and 1 Bi at 2.53 Å", "O2": "2 Pd at 1.99 Å (99° apart) and 1 Bi at 2.37 Å", "O3": "2 Pd at 2.02 and 2.26 Å and 2 Bi at 2.26 and 2.39 Å"}, "shortest_distances_of_other_pairs_Å": {"Pd–Pd": 3.03, "Bi–Pd": 3.45, "Bi–Bi": 3.74}, "lowest_mixture_of_other_formulas": [{"formula": "Bi3Pd3O11", "space_group": "Pn-3", "share_of_atoms": 0.654, "formation_energy_eV_per_atom": -0.884, "structure_is_by_analogy": true}, {"formula": "BiPd2O4", "space_group": "P-1", "share_of_atoms": 0.202, "formation_energy_eV_per_atom": -0.861, "structure_is_from": "the Materials Project"}, {"formula": "BiPd6O8", "space_group": "Fm-3m", "share_of_atoms": 0.144, "formation_energy_eV_per_atom": -0.719, "structure_is_by_analogy": true}], "energy_above_that_mixture_meV_per_atom": 110}, "structure": {"cell": {"a": 11.359, "b": 6.097, "c": 5.574, "beta": 111.67}, "sites": [["Bi", "4i", 0.2842, 0, 0.843], ["Pd", "2a", 0, 0, 0], ["Pd", "4h", 0, 0.2518, 0.5], ["O", "4i", 0.0965, 0, 0.4199], ["O", "4i", 0.4051, 0, 0.5766], ["O", "8j", 0.1201, 0.2318, 0.8714]], "relaxed_in": "r²SCAN", "before_relaxation": {"source": "a calculated one from the Alexandria database", "space_group": "C2/m", "cell": {"a": 11.488, "b": 6.231, "c": 5.499, "beta": 110.9}, "sites": [["Bi", "4i", 0.2842, 0, 0.835], ["Pd", "2a", 0, 0, 0], ["Pd", "4h", 0, 0.2537, 0.5], ["O", "4i", 0.0954, 0, 0.4083], ["O", "4i", 0.3989, 0, 0.5699], ["O", "8j", 0.1146, 0.2253, 0.8993]]}}, "notes_on_the_results": {"notes": ["Through its 6 O, Bi shares edges with 2 Bi and 3 Pd, and corners with 7 Pd. Through its 6 O, Pd1 shares edges with 2 Bi and 4 Pd, and corners with 6 Bi. Through its 6 O, Pd2 shares edges with 2 Bi and 4 Pd, and corners with 4 Bi.", "The formation energy is relative to rhombohedral Bi, fcc Pd (ferromagnetic in r²SCAN, unlike the real metal; the moments lower that metal by about 10 meV per Pd atom) and O₂ molecules.", "Spin–orbit coupling changes the gap by at most a third, and on average narrows the direct gaps by under a third of the least one, so the bands are taken not to be inverted by it. Its band edges weren't searched for again with spin–orbit coupling, so its gap with that may be too wide.", "Without a U, the gap in r²SCAN of a compound with moments on an open d shell can be several times too narrow."]}, "run_times": {"relaxation_and_ground_state": ["The learned potential PET-MAD, first guess at the structure, which DFT may not use (13 atoms): 12 s on 4 vCPUs (AMD EPYC).", "r²SCAN single point, 10 runs (13 atoms): from 9 s (72 k-points, light settings) to 27 s (120 k-points, spin-polarised, light settings) on 4 vCPUs (AMD EPYC), summing to 2.8 min.", "r²SCAN single point, 19 runs (spin-polarised): from 7 s (13 atoms, 128 k-points, light settings) to 39 s (26 atoms, 256 k-points) on 16 vCPUs (AMD EPYC), summing to 5.0 min.", "r²SCAN relaxation, 5 runs (spin-polarised): from 13 s (13 atoms, 120 k-points, 5 steps) to 2.1 min (13 atoms, 216 k-points, 22 steps) on 16 vCPUs (AMD EPYC), summing to 3.7 min.", "r²SCAN single point with band energies, 3 runs (26 atoms, spin-polarised): from 13 s (36 k-points, bands at 15 k-points) to 49 s (108 k-points, bands at 124 k-points) on 16 vCPUs (AMD EPYC), summing to 86 s.", "r²SCAN+SOC single point with band energies (26 atoms, 36 k-points, bands at 15 k-points): 40 s on 16 vCPUs (AMD EPYC).", "Together these used 3.1 vCPU-hours."]}}